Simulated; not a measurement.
{"formula": "Ac2WN4", "space_group": "C2/m", "property": "spin–orbit splittings at the band edges", "method": {"name": "r²SCAN with spin–orbit coupling", "program": "dft", "known_error": "In our tests on 11 semiconductors with no atom heavier than tellurium, r²SCAN's split-off energies were typically 5% under the measured ones (in Carrier and Wei, arXiv:cond-mat/0403409), while its gaps are usually too narrow, and its spin splittings have had only one test against measurement (Sakano et al., arXiv:1205.3005)."}, "notes": ["The bands, and so the gap, were made self-consistent with spin–orbit coupling, with no atom moved.", "The crystal has an inversion, which with time reversal keeps every level twofold, so no band's spins are split.", "Coordinates of k are in the reciprocal axes of the conventional cell.", "The remaining notes are on the crystal's structure and ground state.", "The gap in r²SCAN is typically 20 to 30% too narrow, by our tests."], "values": {"r²SCAN_gap_without_the_coupling_eV": 2.09, "r²SCAN_gap_with_the_coupling_eV": 2.09, "valence_top_at": "near k = (0.73, 0, −0.2)", "conduction_bottom_at": "Γ", "valence_spin_splitting_meV": 0, "valence_spin_splitting_coefficient_α_eV_Å": 0, "conduction_spin_splitting_meV": 0, "conduction_spin_splitting_coefficient_α_eV_Å": 0}, "structure": {"cell": {"a": 12.473, "b": 5.89, "c": 7.482, "beta": 117.83}, "sites": [["Ac", "4i", 0.0289, 0, 0.2534], ["Ac", "4i", 0.338, 0, 0.2345], ["W", "4i", 0.3189, 0, 0.7692], ["N", "4i", 0.1473, 0, 0.6353], ["N", "4i", 0.4064, 0, 0.6213], ["N", "8j", 0.1402, 0.2458, 0.067]], "relaxed_in": "r²SCAN", "starting_structure": "a calculated one from the Alexandria database"}, "ground_state": {"method": "r²SCAN", "program": "dft", "energy_above_hull_meV_per_atom": 22, "magnetic_order": "none"}, "notes_on_the_results": {"notes": ["Without the coupling, neither edge is a threefold level that lies clear of the other bands, so no split-off energy is given.", "The remaining notes are on the crystal's structure and ground state.", "The crystal lies 22 meV per atom above another structure of this formula, one built by analogy with a form of Ac₂CrN₄, in space group P2_1/c."]}, "run_times": {"this_property": ["r²SCAN+SOC single point with band energies (14 atoms, 36 k-points, with a search for the band edges over many further k-points): 5.1 min on 16 vCPUs (Intel Xeon)."]}}